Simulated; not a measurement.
{"formula": "Tl3Bi3PaSe8", "space_group": "R-3m", "property": "electric field gradients and quadrupole couplings", "method": {"name": "r²SCAN+rVV10", "program": "dft", "known_error": "In our tests on 74 crystals, none a known magnet or with a U, 83 quadrupole couplings lay typically 10% from the measured ones, but small ones can be far off, and in four salts with nearly degenerate d orbitals Fe's Mössbauer splittings were mostly 1.6 to 3 times too large."}, "notes": ["The gradients are for atoms at rest. Vzz is the tensor's principal value of largest size. A coupling is the size of eQVzz/h, for the isotope's tabulated quadrupole moment Q (Stone, IAEA, INDC(NDS)-0833, 2021, and for Bi arXiv:2503.19488). A site's number counts its element's sites in the structure's order. The gradients are calculated with harder PAW data than usual, which can change the gradients at elements other than Bi by about a tenth.", "Spin–orbit coupling is left out, which can move the gradients at and beside Tl, Bi and Pa. In our tests it moved some heavy elements' by next to nothing, and Bi's in Bi₂Se₃ by over half.", "The gradients are those of the magnetic state, whose order, uneven filling of the orbitals or slight distortion can give a site a gradient or an asymmetry that the structure's symmetry forbids. Where it makes a site's atoms differ, the largest is given. An NQR line leaves out the hyperfine field of that order, which would split it.", "The remaining notes are on the crystal's structure and ground state.", "Few compounds of Pa have been made, so a missing competing phase is likelier than usual.", "A partly filled 5f shell has several states in r²SCAN, and a calculation can end in one that is up to 0.1 eV per atom above the lowest, with another gap and another ranking of the magnetic orders.", "r²SCAN puts the filled 5f levels of protactinium too high and the empty ones too low, so the real gap may be much wider than r²SCAN's.", "With spin–orbit coupling a gap in r²SCAN+rVV10 is usually too narrow, so it needn't be nearer the real one than the gap without.", "r²SCAN+rVV10 can choose the wrong magnetic order, or give one to a crystal that really has none."], "caution": "The crystal's structure or ground state is in some doubt; see the notes after the results.", "structure": {"cell": {"a": 8.429, "c": 22.819}, "sites": [["Tl", "9d", 0.5, 0, 0.5], ["Bi", "9e", 0.5, 0, 0], ["Pa", "3a", 0, 0, 0], ["Se", "6c", 0, 0, 0.2604], ["Se", "18h", 0.1633, 0.8367, 0.0711]], "relaxed_in": "r²SCAN+rVV10", "starting_structure": "a calculated one from the Alexandria database"}, "values": {"sites": {"Tl": {"Vzz_1e21_V_per_m2": -6.18, "asymmetry": 0.43}, "Bi": {"Vzz_1e21_V_per_m2": 7.65, "asymmetry": 0.57, "Vzz_axis": "at right angles to c", "isotope": "209Bi", "quadrupole_coupling_size_MHz": 78.1, "highest_NQR_line_MHz": 12.7}, "Pa": {"Vzz_1e21_V_per_m2": null}, "Se1": {"Vzz_1e21_V_per_m2": 0.33, "asymmetry": 0.03}, "Se2": {"Vzz_1e21_V_per_m2": -18.0, "asymmetry": 0.02}}}, "ground_state": {"method": "r²SCAN+rVV10", "program": "dft", "energy_above_hull_meV_per_atom": 21, "magnetic_order": "antiferromagnetic"}, "notes_on_the_results": {"notes": ["In 10²¹ V/m², Vzz comes out as +6.01 (asymmetry 0.00) at Pa. That isn't given as a value, since the f shell may be partly filled, and this calculation can't be relied on for which of its orbitals are filled.", "By Löwdin's projections, Bi's p orbital along the axis of Vzz holds 0.74 electrons, and the two across it 0.77 each on average. These counts move charge from anions to cations, so they compare only between sites with like neighbours, and to about 0.03 electron. In our tests an imbalance of under 0.2 electron followed the gradient poorly.", "The remaining notes are on the crystal's structure and ground state.", "The ground state's moments on protactinium are the spins alone, without the orbital moments that spin–orbit coupling brings. The real moments on protactinium, and their order, may be quite different, or they may vanish."]}, "run_times": {"this_property": ["r²SCAN+rVV10 single point with electric field gradients (30 atoms, 108 k-points, spin-polarised, 800 eV cutoff): 13 min on 32 vCPUs (Intel Xeon).", "r²SCAN+rVV10 single point (30 atoms, 108 k-points, spin-polarised): 3.4 min on 16 vCPUs (AMD EPYC).", "Together these used 8.0 vCPU-hours."]}}